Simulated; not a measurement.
{"formula": "Ba2CdZnSb2F2", "space_group": "P-4m2", "property": "spin–orbit splittings at the band edges", "method": {"name": "r²SCAN with spin–orbit coupling", "program": "dft", "known_error": "In our tests on 11 semiconductors with no atom heavier than tellurium, r²SCAN's split-off energies were typically 5% under the measured ones (in Carrier and Wei, arXiv:cond-mat/0403409), while its gaps are usually too narrow, and its spin splittings have had only one test against measurement (Sakano et al., arXiv:1205.3005)."}, "notes": ["The bands, and so the gap, were made self-consistent with spin–orbit coupling, with no atom moved.", "The remaining notes are on the crystal's structure and ground state.", "With spin–orbit coupling a gap in r²SCAN+rVV10 is usually too narrow, so it needn't be nearer the real one than the gap without."], "caution": "The crystal's structure or ground state is in some doubt; see the notes after the results.", "structure": {"cell": {"a": 4.517, "c": 9.668}, "sites": [["Ba", "2g", 0, 0.5, 0.3555], ["Cd", "1a", 0, 0, 0], ["Zn", "1b", 0.5, 0.5, 0], ["Sb", "2g", 0, 0.5, 0.8218], ["F", "1c", 0.5, 0.5, 0.5], ["F", "1d", 0, 0, 0.5]], "relaxed_in": "r²SCAN+rVV10", "starting_structure": "a calculated one from the Open Quantum Materials Database"}, "values": {"r²SCAN_gap_without_the_coupling_eV": 0.15, "r²SCAN_gap_with_the_coupling_eV": 0.0}, "ground_state": {"method": "r²SCAN+rVV10", "program": "dft", "energy_above_hull_meV_per_atom": 15, "magnetic_order": "none"}, "notes_on_the_results": {"notes": ["With the coupling any gap is under 0.05 eV in this functional, so there are no band edges to tell of.", "HSE06 with the coupling keeps a gap, of 0.24 eV.", "The remaining notes are on the crystal's structure and ground state.", "In r²SCAN+rVV10, a gap as narrow as this crystal's is often half the real one, or less."]}, "run_times": {"this_property": ["r²SCAN single point, 2 runs (8 atoms): 9 s (75 k-points) and 10 s (192 k-points) on 4 vCPUs (Intel Xeon).", "r²SCAN single point with band energies, 4 runs (8 atoms, 128 k-points): from 8 s (bands at 4 k-points) to 41 s (bands at 72 k-points) on 4 vCPUs (Intel Xeon), summing to 84 s.", "r²SCAN+SOC single point with band energies (8 atoms, 72 k-points, with a search for the band edges over many further k-points): 92 s on 16 vCPUs (Intel Xeon).", "Together these used 31 vCPU-minutes."]}}